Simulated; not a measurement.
{"material": "amorphous SiO₂/largely crystalline HfO₂ with an oxide layer of 75% Tl and 25% Sc", "family": "dipole layers between amorphous silica and largely crystalline hafnia", "design": {"dopant": "Sc", "codopant": "Tl", "share": 75}, "added_cations_1e14_per_cm2": {"Sc": 1.81, "Tl": 5.44}, "method": "Learned potentials made this structure. NEP89 quenched the two films, and PET-MAD relaxed them, and then, with every mass set to 25 u, melted the middle of the stack at 5000 K, held it at 3200 K for 4.5 ps, cooled it to 1400 K in 9 ps and then to 100 K, and relaxed it. r²SCAN at 500 eV (PAW, Γ point, dipole correction) then relaxed it for up to 12 steps, towards 0.12 eV/Å. Atoms tagged 0 stayed where the potentials put them, and those tagged 2 moved as one body. The undoped stacks' and crystalline oxides' values were calculated beforehand in the DFT code, with the same PAW files. A threshold shift is the vacuum step of a blank, which is the same stack with a layer of HfO₂, less this stack's.", "check_against_measurements": "This method missed its check: for six elements, differences between mean shifts were 0.32 V off, where 0.25 was allowed and predicting no change gives 0.44. That supports a large change's direction, and not its size. The other quantities are unchecked. Measured with Sc alone, in other stacks: −0.05 V for a whole film of its oxide, with fixed charge taken out (Adachi et al., ECS Transactions 11(4), 157, 2007). No measured shift was compared for Tl.", "limits": "There is no silicon channel, gate metal or fixed charge, and the layer was put at the interface by hand. The potentials have no explicit long-range electrostatics. PET-MAD's energies favour large dipoles more than r²SCAN's do, so it probably exaggerates differences between layers. The slab's free faces can set its gap. The melt's height is fixed by an assumed volume for each oxide, which the added thickness mostly repeats.", "note": "This is one small glass. Its step scatters from glass to glass by 0.6 to 1.2 V, depending on the layer, so only the mean of many is a prediction. A state's shares are as the DFT code divides it among the atoms, and another division would give other shares.", "zero_of_the_shifts": "The blank only adds HfO₂ to HfO₂, which should shift nothing, yet its vacuum step lies 0.26 ± 0.05 V from that of the stack with no layer, for an unknown cause. So the zero of these shifts is unsure by about that much, and those from the blank were mostly more negative than the measured ones.", "threshold_shift_of_all_cells_V": {"mean": -1.043, "standard_error": 0.072, "cells": 125, "mean_from_the_stack_with_no_layer": -0.776}, "r2SCAN": {"vacuum_step_hafnia_less_silica_eV": 0.354, "slab_gap_eV": 2.733, "highest_filled_state_shares": {"O": 0.74, "Si": 0.0, "Hf": 0.03, "Tl": 0.23, "Sc": 0.0}, "lowest_empty_state_shares": {"O": 0.28, "Si": 0.02, "Hf": 0.02, "Tl": 0.66, "Sc": 0.02}, "threshold_shift_V": -1.913, "largest_force_left_eV_per_angstrom": 0.096, "dopants": {"Sc": {"effective_coordination_number": 4.57, "oxygen_bond_angstrom": 2.057, "share_of_its_oxygens_on_Si": 0.25, "share_of_its_oxygens_on_Hf": 0.75}, "Tl": {"effective_coordination_number": 3.29, "oxygen_bond_angstrom": 2.552, "share_of_its_oxygens_on_Si": 0.39, "share_of_its_oxygens_on_Hf": 0.67}}, "Si_O_Si_bridges": 46, "oxygens_on_one_Si": 4, "O_O_bonds": 0}, "structure_from_the_learned_potentials": {"cell_angstrom": [10.5, 10.5, 29.0], "elements": "O O Si O O O O Si Si O O Si O O O Si O O Si Si Si O O Si O O O Si O O Si Si O O O O O Si Si O O O Si Si O O Si O O Si O O O O O O O O O Si O Si Si O O O O Si Si O O Si O Hf O Hf O Hf Hf O O Hf Hf O O O O Hf O O O O O O O Hf O Hf O Hf O Hf O O Hf O O Hf O O O Hf O Hf O O O O O Hf O O O Hf O O O O Hf Hf O Hf Hf Hf O O O Hf O O O O O Hf O Tl O Tl Tl Tl O Sc Tl O O Tl Sc O", "tags": "01110100010100111001001000001100110001001010111011101010000110101111011111221112112122221122211211111212211122222222111112111212122112122221122211111111111111", "positions_angstrom": [[2.293, 9.936, 7.248], [7.722, 0.74, 10.289], [4.846, 7.735, 12.115], [2.882, 4.987, 11.015], [10.026, 10.475, 7.454], [9.413, 5.502, 11.94], [7.614, 9.796, 6.145], [3.198, 8.731, 6.654], [0.568, 2.601, 8.722], [3.26, 1.143, 12.174], [9.346, 1.275, 5.357], [2.964, 10.123, 12.711], [1.461, 1.271, 8.729], [9.196, 4.045, 5.488], [3.682, 2.664, 10.095], [6.366, 6.31, 9.874], [6.102, 7.519, 13.054], [6.15, 9.936, 8.301], [1.002, 10.329, 8.148], [5.868, 4.134, 12.068], [3.392, 6.002, 7.53], [3.493, 7.612, 7.807], [3.5, 6.888, 12.599], [0.441, 7.893, 5.854], [5.853, 1.203, 6.339], [0.282, 7.858, 7.496], [1.754, 5.787, 7.597], [6.083, 5.442, 6.796], [7.921, 6.786, 10.192], [4.217, 9.23, 12.252], [0.398, 6.431, 8.306], [9.341, 2.633, 6.278], [6.057, 4.88, 10.627], [5.609, 2.533, 11.867], [2.081, 8.043, 5.582], [0.166, 2.857, 7.18], [4.703, 9.292, 6.172], [2.992, 4.058, 9.714], [6.062, 10.117, 6.684], [10.09, 9.16, 5.273], [5.096, 0.404, 10.492], [6.029, 2.026, 8.8], [3.171, 5.293, 12.58], [9.2, 10.286, 6.049], [0.788, 9.447, 9.537], [1.446, 3.795, 9.313], [0.302, 9.512, 11.071], [9.614, 5.577, 7.71], [9.986, 0.374, 11.401], [4.394, 1.699, 11.158], [9.734, 2.358, 9.592], [6.267, 6.156, 8.239], [4.588, 4.579, 12.958], [4.55, 5.86, 6.329], [1.578, 9.486, 12.084], [10.116, 6.56, 5.342], [7.469, 5.895, 6.023], [5.995, 3.833, 6.8], [8.076, 2.392, 7.257], [6.318, 0.582, 9.464], [2.806, 10.233, 14.307], [9.087, 5.544, 6.134], [9.045, 1.563, 10.806], [3.85, 4.76, 8.5], [9.825, 8.207, 11.478], [1.952, 4.95, 13.562], [5.297, 7.356, 10.548], [9.391, 6.72, 10.86], [6.465, 2.39, 7.282], [7.208, 4.389, 12.908], [0.178, 6.481, 9.88], [8.802, 4.172, 12.73], [0.738, 1.7, 15.457], [8.227, 10.337, 19.281], [4.689, 0.483, 21.718], [8.181, 1.745, 23.297], [10.031, 9.72, 20.118], [1.279, 7.038, 19.789], [4.671, 8.52, 19.69], [6.427, 2.896, 23.726], [10.435, 3.924, 16.65], [4.725, 3.718, 16.483], [9.927, 4.33, 22.194], [2.991, 4.196, 20.107], [4.688, 5.733, 21.712], [9.934, 0.454, 23.671], [1.177, 0.488, 21.713], [4.683, 6.992, 23.294], [8.146, 5.43, 17.977], [2.362, 0.076, 17.323], [9.936, 8.146, 23.724], [8.184, 8.461, 21.91], [4.685, 8.46, 21.905], [3.398, 6.904, 19.634], [5.937, 6.932, 19.38], [4.681, 1.745, 23.297], [8.159, 8.312, 18.556], [5.526, 0.891, 18.084], [6.794, 1.564, 19.554], [4.683, 5.198, 19.371], [4.48, 5.457, 17.404], [1.178, 1.746, 23.295], [1.194, 8.424, 18.372], [1.178, 3.212, 21.904], [1.18, 6.996, 23.29], [8.235, 2.786, 17.319], [10.05, 10.404, 17.586], [7.983, 3.137, 19.341], [6.437, 0.455, 23.668], [4.68, 3.207, 21.902], [2.93, 5.703, 23.656], [9.933, 9.582, 22.197], [8.176, 5.738, 21.713], [2.929, 4.326, 22.191], [8.178, 3.211, 21.906], [1.172, 5.736, 21.71], [2.893, 3.212, 15.661], [9.338, 1.635, 19.268], [1.238, 2.055, 18.484], [1.187, 10.349, 19.097], [2.867, 9.59, 20.084], [2.931, 8.143, 23.722], [1.234, 5.518, 18.55], [1.147, 3.812, 19.431], [9.765, 4.115, 20.082], [6.431, 5.703, 23.67], [4.964, 3.019, 18.297], [6.431, 8.145, 23.727], [2.715, 1.114, 15.771], [6.436, 9.578, 22.199], [8.189, 0.488, 21.715], [10.09, 1.862, 17.26], [8.034, 6.557, 19.604], [6.429, 4.33, 22.196], [4.738, 9.484, 17.973], [9.928, 2.897, 23.724], [2.931, 0.454, 23.664], [8.182, 6.993, 23.298], [2.93, 2.894, 23.722], [6.404, 9.561, 20.109], [9.874, 6.954, 20.096], [1.183, 8.462, 21.9], [9.927, 5.704, 23.666], [2.934, 9.578, 22.197], [7.199, 0.197, 17.417], [2.932, 8.106, 16.625], [9.478, 4.133, 14.193], [6.406, 7.771, 16.798], [7.782, 8.858, 13.669], [9.813, 8.143, 16.859], [4.773, 1.454, 16.208], [8.405, 4.457, 16.277], [6.947, 1.584, 14.855], [6.567, 4.505, 20.068], [8.891, 2.721, 11.949], [0.929, 7.277, 13.846], [0.969, 3.686, 15.019], [6.504, 3.938, 15.651]]}, "structure_after_r2SCAN": {"cell_angstrom": [10.5, 10.5, 29.0], "elements": "O O Si O O O O Si Si O O Si O O O Si O O Si Si Si O O Si O O O Si O O Si Si O O O O O Si Si O O O Si Si O O Si O O Si O O O O O O O O O Si O Si Si O O O O Si Si O O Si O Hf O Hf O Hf Hf O O Hf Hf O O O O Hf O O O O O O O Hf O Hf O Hf O Hf O O Hf O O Hf O O O Hf O Hf O O O O O Hf O O O Hf O O O O Hf Hf O Hf Hf Hf O O O Hf O O O O O Hf O Tl O Tl Tl Tl O Sc Tl O O Tl Sc O", "tags": "01110100010100111001001000001100110001001010111011101010000110101111011111221112112122221122211211111212211122222222111112111212122112122221122211111111111111", "positions_angstrom": [[2.293, 9.936, 7.248], [7.732, 0.732, 10.271], [4.9, 7.712, 12.07], [2.9, 5.007, 11.012], [10.026, 10.475, 7.454], [9.473, 5.474, 11.934], [7.614, 9.796, 6.145], [3.198, 8.731, 6.654], [0.568, 2.601, 8.722], [3.313, 1.114, 12.208], [9.346, 1.275, 5.357], [3.014, 10.057, 12.646], [1.461, 1.271, 8.729], [9.196, 4.045, 5.488], [3.686, 2.668, 10.13], [6.404, 6.266, 9.872], [6.182, 7.552, 12.975], [6.15, 9.936, 8.301], [1.002, 10.329, 8.148], [5.933, 4.102, 12.053], [3.392, 6.002, 7.53], [3.493, 7.612, 7.807], [3.583, 6.862, 12.611], [0.441, 7.893, 5.854], [5.853, 1.203, 6.339], [0.282, 7.858, 7.496], [1.754, 5.787, 7.597], [6.083, 5.442, 6.796], [7.96, 6.74, 10.176], [4.239, 9.19, 12.095], [0.398, 6.431, 8.306], [9.341, 2.633, 6.278], [6.107, 4.823, 10.594], [5.669, 2.503, 11.853], [2.081, 8.043, 5.582], [0.166, 2.857, 7.18], [4.703, 9.292, 6.172], [3.002, 4.058, 9.729], [6.062, 10.117, 6.684], [10.09, 9.16, 5.273], [5.094, 0.41, 10.469], [6.029, 2.026, 8.8], [3.233, 5.277, 12.581], [9.2, 10.286, 6.049], [0.794, 9.427, 9.509], [1.458, 3.787, 9.312], [0.317, 9.495, 11.048], [9.614, 5.577, 7.71], [10.003, 0.36, 11.36], [4.422, 1.696, 11.177], [9.726, 2.356, 9.573], [6.267, 6.156, 8.239], [4.647, 4.548, 12.922], [4.55, 5.86, 6.329], [1.606, 9.485, 12.025], [10.116, 6.56, 5.342], [7.469, 5.895, 6.023], [5.995, 3.833, 6.8], [8.076, 2.392, 7.257], [6.324, 0.583, 9.464], [2.909, 10.031, 14.242], [9.087, 5.544, 6.134], [9.055, 1.548, 10.791], [3.85, 4.76, 8.5], [9.84, 8.196, 11.438], [2.037, 4.897, 13.574], [5.321, 7.299, 10.508], [9.422, 6.696, 10.863], [6.465, 2.39, 7.282], [7.272, 4.402, 12.876], [0.202, 6.457, 9.874], [8.856, 4.144, 12.717], [0.861, 1.528, 15.295], [8.322, 10.132, 19.129], [4.78, 0.232, 21.55], [8.272, 1.494, 23.129], [10.115, 9.516, 19.952], [1.37, 6.796, 19.663], [4.773, 8.248, 19.546], [6.518, 2.645, 23.558], [10.566, 3.678, 16.626], [4.828, 3.524, 16.363], [10.019, 4.08, 22.026], [3.063, 3.95, 19.929], [4.78, 5.482, 21.544], [10.026, 0.204, 23.503], [1.269, 0.238, 21.545], [4.774, 6.742, 23.126], [8.237, 4.971, 17.953], [2.443, -0.15, 17.199], [10.028, 7.895, 23.556], [8.276, 8.21, 21.743], [4.777, 8.209, 21.737], [3.485, 6.665, 19.509], [6.047, 6.69, 19.217], [4.773, 1.494, 23.129], [8.246, 8.05, 18.413], [5.562, 0.661, 18.041], [6.909, 1.375, 19.36], [4.77, 4.945, 19.232], [4.53, 5.239, 17.27], [1.27, 1.495, 23.128], [1.301, 8.201, 18.257], [1.269, 2.962, 21.736], [1.272, 6.745, 23.123], [8.35, 2.448, 17.033], [10.087, 10.136, 17.409], [8.098, 2.974, 19.1], [6.529, 0.204, 23.5], [4.772, 2.956, 21.734], [3.022, 5.452, 23.488], [10.025, 9.332, 22.029], [8.268, 5.488, 21.546], [3.021, 4.075, 22.024], [8.27, 2.961, 21.738], [1.264, 5.485, 21.543], [2.996, 3.023, 15.567], [9.413, 1.435, 19.06], [1.338, 1.785, 18.368], [1.312, 10.12, 18.992], [2.979, 9.367, 19.929], [3.023, 7.892, 23.554], [1.334, 5.327, 18.376], [1.227, 3.598, 19.214], [9.871, 3.883, 19.916], [6.523, 5.453, 23.502], [5.05, 2.824, 18.182], [6.523, 7.894, 23.559], [2.821, 0.917, 15.686], [6.528, 9.328, 22.032], [8.28, 0.237, 21.547], [10.217, 1.58, 17.087], [8.12, 6.277, 19.478], [6.521, 4.079, 22.028], [4.791, 9.204, 17.818], [10.02, 2.646, 23.556], [3.023, 0.203, 23.496], [8.274, 6.742, 23.13], [3.022, 2.644, 23.554], [6.475, 9.367, 19.923], [9.953, 6.741, 19.934], [1.275, 8.212, 21.732], [10.019, 5.454, 23.498], [3.026, 9.328, 22.029], [7.192, -0.087, 17.276], [3.065, 7.793, 16.524], [9.563, 4.065, 14.16], [6.572, 7.876, 16.651], [7.948, 8.714, 13.712], [9.962, 7.844, 16.796], [4.86, 1.235, 16.137], [8.508, 4.201, 16.139], [7.073, 1.277, 14.936], [6.651, 4.255, 19.926], [8.922, 2.697, 11.934], [1.014, 7.254, 13.855], [1.104, 3.537, 14.976], [6.606, 3.732, 15.536]]}, "run_times": ["melt and quench of 2 cells with the learned potential PET-MAD, 64 runs (158 atoms): 2,250 to 5,019 s each on 4 vCPUs (AMD EPYC, Intel Xeon).", "r²SCAN relaxation, 125 runs (158 atoms): 89 to 966 s each on 16 vCPUs (AMD EPYC, Intel Xeon).", "HSE06 single point, 4 runs (158 atoms): 521 to 695 s each on 16 vCPUs (AMD EPYC, Intel Xeon)."]}